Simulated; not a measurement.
{"material": "amorphous Y₀.₇La₀.₃O₁.₀₉N₀.₂₇ on Si", "family": "amorphous insulators on silicon, germanium and other cubic channels", "design": {"channel": "Si", "host": "Y", "guest": "La", "share": 0.3, "nitrogen": 0.2}, "what": "one periodic stack of amorphous Y₀.₇La₀.₃O₁.₀₉N₀.₂₇ and Si(001), with two interfaces", "formula": "La14Y32N16O61Si88", "method": "A stack is periodic, with two abrupt interfaces on Si(001), and has no native oxide, interlayer, hydrogen or fixed charge. The insulator has just enough extra anions to take the electrons of the faces' cut bonds. The insulator was melted and quenched between the faces by the learned potential PET-MAD, with every mass set to 25 u, under restraints that keep the channel whole, its back bonds free of anions, the anions apart and the film unpolarised. Then r²SCAN relaxed it for up to about eight steps at one k-point, with the channel's inner planes held, and lined up the two sides by the potentials at their atoms. The insulator's edges are medians over 6 cells of the glass alone, which PET-MAD quenched and r²SCAN relaxed. They are from PBE0 with 1/ε∞ of exact exchange, in one snapshot of PET-MAD's zero-point and 300 K vibrations. The channel's edges are HSE06's at r²SCAN's lattice, with the valence edge raised as spin–orbit coupling raises r²SCAN's. The code is our DFT code, but for the channel's lattice and spin–orbit shift and the glass's ε∞, which are VASP's.", "check_against_measurements": {"summary": "This method failed its check, against internal photoemission from one group on 12 channels and photoemission from seven groups on silicon. Between channels, a change in the insulator's conduction edge over the channel's valence edge was 0.68 eV off (root mean square), where 0.5 was allowed and predicting no change gives 0.70. A change of insulator was 0.69 eV off for electrons, against 0.64, and 0.87 for holes, against 0.92. Without silica, both were about twice as far off as predicting no change. Against internal photoemission, the conduction edges of insulators other than silica lay 0.5 eV too low on silicon, on average, and 0.5 eV too high on germanium. Barriers for holes were 0.7 eV too high on average, and Al₂O₃'s and HfO₂'s on silicon 0.9 to 2.3 eV too high. Nine of the alloy channels weren't compared, SiGe among them. The channel's gap, which the barrier for electrons subtracts, is unchecked, as are the density, the permittivity and the bonds.", "properties": {}}, "caveats": ["The potential feels no long-range field, and it sets where the ions near the interface end up, and so the interface's dipole. Melting eight pairs again in r²SCAN moved their mean barriers by up to 0.7 eV, and the standard errors leave that out.", "A stack has a gap if r²SCAN gives it over 0.3 eV at its one k-point. The others are averaged in, and the mean is unsound if they are the majority.", "By our own rule, a cell is partly crystallised if its cations' strongest Bragg peak is over half a perfect crystal's. Glassy ones have 0.15 to 0.4 of it, and some lie between.", "The hybrid's gaps of these glasses can miss those of real films by about 2 eV either way. Silica's is 9.9 eV against a measured 8.9 (Afanas'ev and Stesmans, 2000)."], "against_photoemission": "This very pair wasn't compared. In the check's Y₂O₃ on Si, the insulator's conduction edge over the channel's valence edge is 0.13 eV below the median of 2 series of measurements (whose values span 0.4 eV), and the barrier for holes is 0.14 eV below the median of 2 series of measurements (whose values span 0.8 eV). Nitrogen moves the valence edge, and this design may miss by another amount.", "this_stack": {"electron_barrier_ev": 0.825, "hole_barrier_ev": 1.797, "r2scan_gap_at_one_k_point_ev": 0.968}, "mean_of_all_stacks": {"electron_barrier_ev": 1.374, "hole_barrier_ev": 1.248, "percent_with_a_gap": 70.0}, "partly_crystallised": false, "strongest_bragg_peak_of_the_cations": 0.307, "mean_atom_of_the_channel_faces": {"bonds_to_insulator_anions": 2.0, "bonds_to_insulator_cations": 0.0, "bonds_along_the_face": 0.0, "share_with_under_four_bonds": 0.0}, "largest_force_left_ev_angstrom": 0.087, "quench_ps": 13.8, "structure_from_learned_potential": {"lattice_angstrom": [[10.88, 0.0, 0.0], [0.0, 10.88, 0.0], [0.0, 0.0, 32.54]], "sites_fractional": [["Si", 0.9908, 0.9864, 0.422], ["Si", 0.2857, 0.2976, 0.4214], ["Si", 0.0212, 0.513, 0.4145], ["Si", 0.2276, 0.7387, 0.4273], ["Si", 0.5225, 0.0227, 0.4201], ["Si", 0.7339, 0.2228, 0.4198], ["Si", 0.4918, 0.4959, 0.4156], ["Si", 0.7163, 0.6913, 0.4278], ["Si", 0.1363, 0.377, 0.3751], ["Si", 0.3766, 0.1324, 0.3799], ["Si", 0.1232, 0.8717, 0.3794], ["Si", 0.3689, 0.6321, 0.3784], ["Si", 0.6247, 0.3689, 0.3772], ["Si", 0.8795, 0.1215, 0.378], ["Si", 0.628, 0.8639, 0.3833], ["Si", 0.8671, 0.6191, 0.3784], ["Si", 0.0015, 0.2506, 0.3356], ["Si", 0.2498, 0.0007, 0.3374], ["Si", 0.9958, 0.7492, 0.3363], ["Si", 0.2534, 0.5062, 0.3338], ["Si", 0.4996, 0.2484, 0.3345], ["Si", 0.7498, 0.9942, 0.3373], ["Si", 0.4994, 0.7526, 0.3368], ["Si", 0.7483, 0.4953, 0.3348], ["Si", 0.125, 0.125, 0.2925], ["Si", 0.375, 0.375, 0.2925], ["Si", 0.125, 0.625, 0.2925], ["Si", 0.375, 0.875, 0.2925], ["Si", 0.625, 0.125, 0.2925], ["Si", 0.875, 0.375, 0.2925], ["Si", 0.625, 0.625, 0.2925], ["Si", 0.875, 0.875, 0.2925], ["Si", 0.0, 0.0, 0.2508], ["Si", 0.25, 0.25, 0.2508], ["Si", 0.0, 0.5, 0.2508], ["Si", 0.25, 0.75, 0.2508], ["Si", 0.5, 0.0, 0.2508], ["Si", 0.75, 0.25, 0.2508], ["Si", 0.5, 0.5, 0.2508], ["Si", 0.75, 0.75, 0.2508], ["Si", 0.125, 0.375, 0.209], ["Si", 0.375, 0.125, 0.209], ["Si", 0.125, 0.875, 0.209], ["Si", 0.375, 0.625, 0.209], ["Si", 0.625, 0.375, 0.209], ["Si", 0.875, 0.125, 0.209], ["Si", 0.625, 0.875, 0.209], ["Si", 0.875, 0.625, 0.209], ["Si", 0.0, 0.25, 0.1672], ["Si", 0.25, 0.0, 0.1672], ["Si", 0.0, 0.75, 0.1672], ["Si", 0.25, 0.5, 0.1672], ["Si", 0.5, 0.25, 0.1672], ["Si", 0.75, 0.0, 0.1672], ["Si", 0.5, 0.75, 0.1672], ["Si", 0.75, 0.5, 0.1672], ["Si", 0.125, 0.125, 0.1254], ["Si", 0.375, 0.375, 0.1254], ["Si", 0.125, 0.625, 0.1254], ["Si", 0.375, 0.875, 0.1254], ["Si", 0.625, 0.125, 0.1254], ["Si", 0.875, 0.375, 0.1254], ["Si", 0.625, 0.625, 0.1254], ["Si", 0.875, 0.875, 0.1254], ["Si", 0.9996, 0.0023, 0.0842], ["Si", 0.2556, 0.2461, 0.0838], ["Si", 0.002, 0.4973, 0.0825], ["Si", 0.2509, 0.7485, 0.0828], ["Si", 0.4981, 0.0009, 0.0834], ["Si", 0.75, 0.2519, 0.0825], ["Si", 0.5002, 0.4996, 0.0831], ["Si", 0.752, 0.7466, 0.0847], ["Si", 0.1338, 0.3711, 0.0426], ["Si", 0.3813, 0.1269, 0.039], ["Si", 0.1275, 0.8804, 0.043], ["Si", 0.374, 0.6208, 0.0402], ["Si", 0.6259, 0.378, 0.0398], ["Si", 0.878, 0.1281, 0.0416], ["Si", 0.6238, 0.8706, 0.0452], ["Si", 0.8745, 0.6239, 0.0411], ["Si", 0.0313, 0.229, 0.0005], ["Si", 0.2305, 0.024, 0.9995], ["Si", 0.9769, 0.7813, 0.0031], ["Si", 0.2713, 0.4734, 0.9968], ["Si", 0.4886, 0.272, 0.996], ["Si", 0.766, 0.9763, 0.0057], ["Si", 0.5199, 0.7331, 0.0015], ["Si", 0.7251, 0.5241, 0.9969], ["O", 0.0631, 0.4762, 0.7247], ["O", 0.8268, 0.1126, 0.6429], ["O", 0.2125, 0.7766, 0.7076], ["Y", 0.8168, 0.3157, 0.6602], ["La", 0.6025, 0.5904, 0.7878], ["Y", 0.1336, 0.4301, 0.5878], ["O", 0.0494, 0.9237, 0.6179], ["O", 0.3497, 0.6603, 0.8929], ["Y", 0.4972, 0.0152, 0.9347], ["O", 0.1172, 0.6252, 0.433], ["N", 0.1526, 0.0593, 0.7133], ["O", 0.3553, 0.3494, 0.8449], ["La", 0.875, 0.6415, 0.5901], ["La", 0.9184, 0.162, 0.8379], ["N", 0.5162, 0.07, 0.5887], ["O", 0.5099, 0.583, 0.6614], ["O", 0.9061, 0.5134, 0.5378], ["Y", 0.1411, 0.9063, 0.7554], ["Y", 0.7948, 0.2118, 0.9398], ["N", 0.1234, 0.1204, 0.9803], ["O", 0.783, 0.4731, 0.9543], ["Y", 0.8288, 0.4759, 0.8586], ["O", 0.2848, 0.9608, 0.9559], ["N", 0.2045, 0.5275, 0.9542], ["Y", 0.2647, 0.0258, 0.4842], ["O", 0.6342, 0.7434, 0.7358], ["O", 0.1076, 0.2606, 0.5473], ["La", 0.5723, 0.6884, 0.8931], ["La", 0.5297, 0.4905, 0.5886], ["La", 0.3712, 0.1326, 0.7339], ["O", 0.6955, 0.0306, 0.964], ["O", 0.0726, 0.0537, 0.4582], ["O", 0.0468, 0.7223, 0.9631], ["Y", 0.8055, 0.8943, 0.9177], ["N", 0.5943, 0.59, 0.4433], ["O", 0.4264, 0.5317, 0.751], ["Y", 0.2324, 0.9628, 0.658], ["Y", 0.0076, 0.1274, 0.5898], ["La", 0.2345, 0.4414, 0.7696], ["N", 0.9028, 0.0662, 0.9044], ["O", 0.548, 0.2182, 0.9536], ["N", 0.8644, 0.8725, 0.9856], ["Y", 0.8182, 0.8197, 0.7664], ["Y", 0.501, 0.4225, 0.7011], ["La", 0.7461, 0.4683, 0.4907], ["N", 0.8993, 0.7621, 0.702], ["O", 0.9964, 0.847, 0.7985], ["N", 0.7489, 0.0112, 0.7928], ["O", 0.2095, 0.2503, 0.463], ["Y", 0.8789, 0.9157, 0.6545], ["N", 0.8868, 0.0931, 0.5342], ["N", 0.0677, 0.6153, 0.617], ["O", 0.9659, 0.3084, 0.9634], ["Y", 0.2488, 0.7437, 0.9431], ["Y", 0.0682, 0.647, 0.6854], ["O", 0.1966, 0.1484, 0.632], ["O", 0.773, 0.2865, 0.8802], ["Y", 0.0481, 0.6135, 0.4998], ["O", 0.2904, 0.9539, 0.7994], ["O", 0.7727, 0.7057, 0.475], ["O", 0.3401, 0.3706, 0.5811], ["O", 0.332, 0.8272, 0.6121], ["Y", 0.2946, 0.1484, 0.8315], ["Y", 0.1164, 0.2479, 0.6891], ["O", 0.9708, 0.4594, 0.4587], ["Y", 0.3134, 0.3654, 0.5079], ["Y", 0.0024, 0.7145, 0.849], ["Y", 0.1013, 0.028, 0.9151], ["La", 0.6066, 0.1301, 0.525], ["O", 0.2232, 0.2399, 0.7779], ["O", 0.3915, 0.1767, 0.5161], ["O", 0.0089, 0.5292, 0.8897], ["O", 0.6369, 0.9024, 0.5267], ["O", 0.5187, 0.6683, 0.5514], ["O", 0.6172, 0.9094, 0.8939], ["Y", 0.57, 0.9658, 0.8269], ["Y", 0.6982, 0.1843, 0.7568], ["O", 0.9545, 0.3697, 0.8181], ["Y", 0.3277, 0.1541, 0.5795], ["O", 0.9836, 0.7717, 0.5386], ["O", 0.1268, 0.1455, 0.865], ["O", 0.7939, 0.2693, 0.4636], ["O", 0.1912, 0.5192, 0.5294], ["La", 0.228, 0.4782, 0.8812], ["O", 0.6225, 0.5084, 0.8587], ["N", 0.3905, 0.4018, 0.4428], ["O", 0.4653, 0.7963, 0.9596], ["O", 0.8286, 0.7205, 0.8846], ["O", 0.5919, 0.2328, 0.6983], ["O", 0.1504, 0.8314, 0.8877], ["O", 0.4611, 0.9766, 0.4635], ["O", 0.381, 0.3729, 0.985], ["Y", 0.1641, 0.8161, 0.5739], ["O", 0.6222, 0.6309, 0.9838], ["O", 0.7042, 0.4846, 0.7205], ["O", 0.7465, 0.4967, 0.6292], ["N", 0.5099, 0.762, 0.8278], ["O", 0.6134, 0.3752, 0.537], ["O", 0.5091, 0.1492, 0.7925], ["La", 0.5633, 0.2969, 0.8507], ["O", 0.2142, 0.9998, 0.5483], ["Y", 0.9888, 0.2159, 0.4917], ["Y", 0.7147, 0.6524, 0.6797], ["La", 0.4329, 0.7596, 0.7001], ["Y", 0.9918, 0.5205, 0.9548], ["O", 0.6293, 0.1217, 0.4371], ["La", 0.5994, 0.0554, 0.6528], ["Y", 0.8817, 0.4407, 0.7592], ["O", 0.8849, 0.9104, 0.4451], ["O", 0.3102, 0.3302, 0.7038], ["O", 0.0015, 0.3132, 0.6332], ["O", 0.4527, 0.0893, 0.8747], ["O", 0.8762, 0.2681, 0.722], ["O", 0.7063, 0.3432, 0.7967], ["La", 0.4974, 0.7631, 0.4853], ["Y", 0.8436, 0.9001, 0.5095], ["N", 0.2679, 0.7922, 0.4746], ["Y", 0.5366, 0.8476, 0.5863], ["Y", 0.3064, 0.7754, 0.837], ["O", 0.1847, 0.6168, 0.8245], ["N", 0.4263, 0.9689, 0.6894], ["O", 0.835, 0.6158, 0.8014], ["N", 0.6962, 0.831, 0.634]]}, "structure_after_r2scan": {"lattice_angstrom": [[10.88, 0.0, 0.0], [0.0, 10.88, 0.0], [0.0, 0.0, 32.54]], "sites_fractional": [["Si", 0.9884, 0.9864, 0.4212], ["Si", 0.2825, 0.2959, 0.421], ["Si", 0.0179, 0.5136, 0.4118], ["Si", 0.2249, 0.7351, 0.4236], ["Si", 0.5198, 0.0218, 0.4182], ["Si", 0.7326, 0.2219, 0.4183], ["Si", 0.4909, 0.4942, 0.4116], ["Si", 0.7143, 0.6915, 0.4249], ["Si", 0.1346, 0.3756, 0.3745], ["Si", 0.3734, 0.1317, 0.3792], ["Si", 0.1209, 0.8715, 0.3784], ["Si", 0.3666, 0.6308, 0.3762], ["Si", 0.6259, 0.3677, 0.3755], ["Si", 0.8794, 0.1219, 0.3774], ["Si", 0.6271, 0.8638, 0.3824], ["Si", 0.8656, 0.6212, 0.3764], ["Si", 0.001, 0.2502, 0.335], ["Si", 0.2486, 1.0, 0.3367], ["Si", 0.9957, 0.7498, 0.3351], ["Si", 0.2514, 0.5039, 0.3328], ["Si", 0.4985, 0.2468, 0.334], ["Si", 0.7495, 0.9944, 0.3367], ["Si", 0.4989, 0.7521, 0.3357], ["Si", 0.7482, 0.4947, 0.3337], ["Si", 0.125, 0.125, 0.2925], ["Si", 0.375, 0.375, 0.2925], ["Si", 0.125, 0.625, 0.2925], ["Si", 0.375, 0.875, 0.2925], ["Si", 0.625, 0.125, 0.2925], ["Si", 0.875, 0.375, 0.2925], ["Si", 0.625, 0.625, 0.2925], ["Si", 0.875, 0.875, 0.2925], ["Si", 0.0, 0.0, 0.2508], ["Si", 0.25, 0.25, 0.2508], ["Si", 0.0, 0.5, 0.2508], ["Si", 0.25, 0.75, 0.2508], ["Si", 0.5, 0.0, 0.2508], ["Si", 0.75, 0.25, 0.2508], ["Si", 0.5, 0.5, 0.2508], ["Si", 0.75, 0.75, 0.2508], ["Si", 0.125, 0.375, 0.209], ["Si", 0.375, 0.125, 0.209], ["Si", 0.125, 0.875, 0.209], ["Si", 0.375, 0.625, 0.209], ["Si", 0.625, 0.375, 0.209], ["Si", 0.875, 0.125, 0.209], ["Si", 0.625, 0.875, 0.209], ["Si", 0.875, 0.625, 0.209], ["Si", 0.0, 0.25, 0.1672], ["Si", 0.25, 0.0, 0.1672], ["Si", 0.0, 0.75, 0.1672], ["Si", 0.25, 0.5, 0.1672], ["Si", 0.5, 0.25, 0.1672], ["Si", 0.75, 0.0, 0.1672], ["Si", 0.5, 0.75, 0.1672], ["Si", 0.75, 0.5, 0.1672], ["Si", 0.125, 0.125, 0.1254], ["Si", 0.375, 0.375, 0.1254], ["Si", 0.125, 0.625, 0.1254], ["Si", 0.375, 0.875, 0.1254], ["Si", 0.625, 0.125, 0.1254], ["Si", 0.875, 0.375, 0.1254], ["Si", 0.625, 0.625, 0.1254], ["Si", 0.875, 0.875, 0.1254], ["Si", 0.9996, 0.0026, 0.0836], ["Si", 0.2546, 0.2472, 0.0833], ["Si", 0.0012, 0.4988, 0.0821], ["Si", 0.2502, 0.7495, 0.0823], ["Si", 0.4979, 0.0018, 0.0831], ["Si", 0.7493, 0.253, 0.0822], ["Si", 0.4996, 0.5006, 0.0829], ["Si", 0.7516, 0.7475, 0.0844], ["Si", 0.1336, 0.3739, 0.0418], ["Si", 0.382, 0.1289, 0.0381], ["Si", 0.1281, 0.8812, 0.0416], ["Si", 0.3742, 0.6225, 0.0395], ["Si", 0.6254, 0.3804, 0.0391], ["Si", 0.8778, 0.1308, 0.0409], ["Si", 0.625, 0.8735, 0.0446], ["Si", 0.8752, 0.6268, 0.04], ["Si", 0.0302, 0.2322, 0.9996], ["Si", 0.2305, 0.0273, 0.9985], ["Si", 0.9765, 0.7838, 0.0013], ["Si", 0.2722, 0.4749, 0.996], ["Si", 0.4881, 0.2761, 0.9947], ["Si", 0.7669, 0.9792, 0.0045], ["Si", 0.521, 0.7359, 0.0012], ["Si", 0.7243, 0.5275, 0.9963], ["O", 0.0524, 0.468, 0.7227], ["O", 0.8118, 0.1014, 0.6431], ["O", 0.1965, 0.7699, 0.7069], ["Y", 0.7934, 0.3121, 0.6619], ["La", 0.5826, 0.5941, 0.7867], ["Y", 0.1334, 0.4122, 0.5864], ["O", 0.034, 0.9154, 0.6173], ["O", 0.3486, 0.6668, 0.8936], ["Y", 0.4966, 0.0182, 0.9349], ["O", 0.1137, 0.6239, 0.4316], ["N", 0.1351, 0.0538, 0.7132], ["O", 0.3516, 0.3489, 0.8446], ["La", 0.8694, 0.6208, 0.5883], ["La", 0.9218, 0.1738, 0.8373], ["N", 0.5078, 0.0607, 0.5874], ["O", 0.4937, 0.5676, 0.6589], ["O", 0.8951, 0.4987, 0.5343], ["Y", 0.1332, 0.9, 0.7555], ["Y", 0.7915, 0.2181, 0.9393], ["N", 0.1234, 0.1243, 0.9794], ["O", 0.7817, 0.4755, 0.9535], ["Y", 0.8253, 0.4853, 0.8564], ["O", 0.2834, 0.9642, 0.9546], ["N", 0.2032, 0.5313, 0.9538], ["Y", 0.2617, 0.0163, 0.4833], ["O", 0.6188, 0.7301, 0.7316], ["O", 0.0869, 0.2457, 0.5498], ["La", 0.5708, 0.6897, 0.8935], ["La", 0.5159, 0.4908, 0.5873], ["La", 0.3557, 0.1256, 0.7345], ["O", 0.696, 0.0335, 0.9627], ["O", 0.0695, 0.0522, 0.4581], ["O", 0.0431, 0.7258, 0.9602], ["Y", 0.8028, 0.8973, 0.9164], ["N", 0.593, 0.5902, 0.4386], ["O", 0.4148, 0.5127, 0.7506], ["Y", 0.211, 0.9649, 0.6576], ["Y", 0.9813, 0.1253, 0.5927], ["La", 0.2201, 0.436, 0.7705], ["N", 0.8988, 0.069, 0.9018], ["O", 0.5492, 0.2221, 0.9522], ["N", 0.866, 0.8772, 0.9836], ["Y", 0.8099, 0.8032, 0.7645], ["Y", 0.483, 0.4095, 0.6994], ["La", 0.7308, 0.4655, 0.4874], ["N", 0.8842, 0.7445, 0.6978], ["O", 0.9895, 0.8288, 0.7955], ["N", 0.7408, 0.9979, 0.788], ["O", 0.2138, 0.2506, 0.4637], ["Y", 0.8618, 0.9023, 0.6526], ["N", 0.8695, 0.0836, 0.5332], ["N", 0.0636, 0.606, 0.6147], ["O", 0.9646, 0.309, 0.9616], ["Y", 0.2486, 0.7467, 0.9447], ["Y", 0.0575, 0.6375, 0.6838], ["O", 0.1758, 0.1439, 0.6297], ["O", 0.7739, 0.2941, 0.8792], ["Y", 0.0461, 0.5948, 0.4989], ["O", 0.2821, 0.9552, 0.7984], ["O", 0.7681, 0.7033, 0.4726], ["O", 0.3348, 0.3565, 0.5814], ["O", 0.3226, 0.8103, 0.6176], ["Y", 0.2931, 0.1491, 0.8328], ["Y", 0.091, 0.2454, 0.6907], ["O", 0.9628, 0.4577, 0.4548], ["Y", 0.3434, 0.3617, 0.5068], ["Y", 0.0084, 0.7213, 0.8519], ["Y", 0.0962, 0.0311, 0.9157], ["La", 0.6017, 0.1117, 0.5229], ["O", 0.2114, 0.2351, 0.7794], ["O", 0.3854, 0.1652, 0.5157], ["O", 0.0078, 0.5339, 0.8887], ["O", 0.631, 0.8937, 0.5248], ["O", 0.5014, 0.6671, 0.549], ["O", 0.6148, 0.909, 0.8933], ["Y", 0.5686, 0.9641, 0.8264], ["Y", 0.691, 0.1739, 0.7552], ["O", 0.9546, 0.379, 0.8159], ["Y", 0.3169, 0.1409, 0.5782], ["O", 0.9826, 0.7571, 0.5367], ["O", 0.1254, 0.15, 0.8659], ["O", 0.7883, 0.2677, 0.4628], ["O", 0.19, 0.4975, 0.5274], ["La", 0.2291, 0.4816, 0.8817], ["O", 0.6173, 0.5099, 0.8572], ["N", 0.3911, 0.4002, 0.4385], ["O", 0.4647, 0.7997, 0.9594], ["O", 0.8253, 0.7223, 0.8816], ["O", 0.5861, 0.2265, 0.6955], ["O", 0.1483, 0.8364, 0.8869], ["O", 0.4622, 0.9769, 0.4622], ["O", 0.3809, 0.3757, 0.9815], ["Y", 0.1528, 0.8002, 0.5767], ["O", 0.6219, 0.6343, 0.9819], ["O", 0.7043, 0.4634, 0.7117], ["O", 0.7261, 0.4836, 0.623], ["N", 0.5065, 0.7636, 0.827], ["O", 0.5637, 0.3864, 0.5258], ["O", 0.5048, 0.1482, 0.7911], ["La", 0.5636, 0.2971, 0.8494], ["O", 0.2234, 0.9752, 0.5475], ["Y", 0.9812, 0.2093, 0.4933], ["Y", 0.6978, 0.6409, 0.6771], ["La", 0.4107, 0.7561, 0.6903], ["Y", 0.991, 0.5224, 0.9543], ["O", 0.6264, 0.1217, 0.434], ["La", 0.5856, 0.0464, 0.6523], ["Y", 0.8681, 0.4355, 0.757], ["O", 0.8819, 0.9092, 0.4438], ["O", 0.2954, 0.3186, 0.703], ["O", 0.9797, 0.3085, 0.6339], ["O", 0.4532, 0.0899, 0.874], ["O", 0.8741, 0.2586, 0.721], ["O", 0.7071, 0.3318, 0.7947], ["La", 0.4905, 0.7579, 0.4823], ["Y", 0.8404, 0.8874, 0.5079], ["N", 0.2723, 0.7925, 0.4692], ["Y", 0.5252, 0.8416, 0.5839], ["Y", 0.3045, 0.7798, 0.8377], ["O", 0.1867, 0.6212, 0.8244], ["N", 0.408, 0.9691, 0.6872], ["O", 0.8102, 0.6073, 0.7957], ["N", 0.6795, 0.819, 0.6309]]}, "definitions": "The barrier for holes is the channel's valence edge less the insulator's, and that for electrons is the insulator's conduction edge less the channel's. By our own rule, the glass's valence edge passes over one filled level for every 20 anions, which in oxides usually puts it 0.2 to 0.7 eV under the highest, and with nitrogen can put it further. Its conduction edge passes over up to as many empty levels that are spread over fewer than ten atoms.", "run_times": ["r²SCAN and HSE06 on the channel's crystal in our DFT code (8 atoms): 26 s on 16 vCPUs (Intel Xeon).", "melt, quench and vibrations of the glass with PET-MAD, 6 runs (97 atoms): 1,737 to 1,925 s each on 4 vCPUs (AMD EPYC).", "r²SCAN relaxation of the glass in our DFT code, 6 runs (97 atoms): 160 to 676 s each on 16 vCPUs (AMD EPYC, Intel Xeon).", "levels of the glass in our DFT code, once with HSE06 and twice with dielectric-dependent PBE0, 6 runs (97 atoms): 251 to 641 s each on 16 vCPUs (AMD EPYC, Intel Xeon).", "melt and quench of the insulator on the channel with PET-MAD, 10 runs (211 atoms): 468 to 2,856 s each on 16 vCPUs (AMD EPYC, Intel Xeon).", "r²SCAN relaxation of the stack in our DFT code, 10 runs (211 atoms): 147 to 330 s each on 16 vCPUs (AMD EPYC, Intel Xeon)."]}